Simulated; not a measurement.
{"material": "amorphous SiO₂/largely crystalline HfO₂ with an oxide layer of 75% Nb and 25% Sn", "family": "dipole layers between amorphous silica and largely crystalline hafnia", "design": {"dopant": "Nb", "codopant": "Sn", "share": 25}, "added_cations_1e14_per_cm2": {"Nb": 5.44, "Sn": 1.81}, "method": "Learned potentials made this structure. NEP89 quenched the two films, and PET-MAD relaxed them, and then, with every mass set to 25 u, melted the middle of the stack at 5000 K, held it at 3200 K for 4.5 ps, cooled it to 1400 K in 9 ps and then to 100 K, and relaxed it. r²SCAN at 500 eV (PAW, Γ point, dipole correction) then relaxed it for up to 12 steps, towards 0.12 eV/Å. Atoms tagged 0 stayed where the potentials put them, and those tagged 2 moved as one body. The undoped stacks' and crystalline oxides' values were calculated beforehand in the DFT code, with the same PAW files. A threshold shift is the vacuum step of a blank, which is the same stack with a layer of HfO₂, less this stack's.", "check_against_measurements": "This method missed its check: for six elements, differences between mean shifts were 0.32 V off, where 0.25 was allowed and predicting no change gives 0.44. That supports a large change's direction, and not its size. The other quantities are unchecked. No measured shift was compared for Nb. No measured shift was compared for Sn.", "limits": "There is no silicon channel, gate metal or fixed charge, and the layer was put at the interface by hand. The potentials have no explicit long-range electrostatics. PET-MAD's energies favour large dipoles more than r²SCAN's do, so it probably exaggerates differences between layers. The slab's free faces can set its gap. The melt's height is fixed by an assumed volume for each oxide, which the added thickness mostly repeats.", "note": "This is one small glass. Its step scatters from glass to glass by 0.6 to 1.2 V, depending on the layer, so only the mean of many is a prediction. A state's shares are as the DFT code divides it among the atoms, and another division would give other shares.", "zero_of_the_shifts": "The blank only adds HfO₂ to HfO₂, which should shift nothing, yet its vacuum step lies 0.26 ± 0.05 V from that of the stack with no layer, for an unknown cause. So the zero of these shifts is unsure by about that much, and those from the blank were mostly more negative than the measured ones. This layer's mean shift is negative from the blank and positive from the stack with no layer, so the calculation doesn't show which way it moves a threshold.", "threshold_shift_of_all_cells_V": {"mean": -0.261, "standard_error": 0.077, "cells": 123, "mean_from_the_stack_with_no_layer": 0.012}, "r2SCAN": {"vacuum_step_hafnia_less_silica_eV": -1.678, "slab_gap_eV": 3.429, "highest_filled_state_shares": {"O": 0.94, "Si": 0.0, "Hf": 0.04, "Nb": 0.01, "Sn": 0.01}, "lowest_empty_state_shares": {"O": 0.32, "Si": 0.0, "Hf": 0.06, "Nb": 0.62, "Sn": 0.0}, "threshold_shift_V": 0.153, "largest_force_left_eV_per_angstrom": 0.519, "dopants": {"Nb": {"effective_coordination_number": 4.6, "oxygen_bond_angstrom": 1.914, "share_of_its_oxygens_on_Si": 0.24, "share_of_its_oxygens_on_Hf": 0.6}, "Sn": {"effective_coordination_number": 4.79, "oxygen_bond_angstrom": 2.135, "share_of_its_oxygens_on_Si": 0.0, "share_of_its_oxygens_on_Hf": 0.89}}, "Si_O_Si_bridges": 44, "oxygens_on_one_Si": 8, "O_O_bonds": 1}, "structure_from_the_learned_potentials": {"cell_angstrom": [10.5, 10.5, 30.0], "elements": "O Si Si O O O Si O O O O Si O Si Si O Si Si O O O Si Si O O O O O O O O O Si O O O Si Si O O O Si O O O O Si O Si O Si O O O O Si O O Si Si O O Si Si O O Si O Si O O O Hf O O Hf O O Hf O O O Hf Hf Hf O O Hf O O Hf O O Hf O O O Hf O O O O O O Hf Hf O O O O O O O O O O O Hf Hf O O O O O O Hf Hf O O Hf O O Hf Hf Hf O O O O Hf O Hf Hf Hf Nb O Nb O O O O O O O O O O Sn O Sn O O Nb Nb O Nb O O O O Nb", "tags": "110111100111101011111011101101111001010000000011000001100111110010010000122122112221122122111222111111122111211212221221112122122211222221111221111111111111111111111111111", "positions_angstrom": [[0.889, 2.335, 9.955], [1.456, 9.54, 9.452], [0.545, 3.571, 8.992], [8.91, 2.992, 14.844], [0.479, 4.765, 10.137], [7.916, 0.765, 13.865], [4.746, 2.138, 11.489], [4.433, 6.752, 5.405], [5.133, 9.379, 5.901], [8.469, 8.793, 10.413], [4.873, 5.521, 9.618], [1.277, 6.119, 10.572], [6.283, 2.691, 14.608], [8.955, 9.348, 7.041], [5.26, 9.762, 12.182], [5.259, 4.156, 5.461], [1.407, 7.039, 13.515], [9.184, 7.42, 10.882], [1.286, 8.597, 13.04], [5.466, 1.823, 10.076], [5.749, 7.04, 15.004], [8.358, 6.497, 8.295], [2.301, 9.418, 12.091], [5.218, 3.544, 12.075], [3.21, 2.397, 11.053], [4.256, 7.725, 7.842], [8.632, 6.323, 9.844], [1.592, 6.09, 12.185], [6.817, 6.023, 8.219], [5.099, 0.889, 12.479], [0.251, 7.384, 10.456], [6.341, 8.826, 12.901], [6.058, 0.417, 9.587], [9.848, 2.943, 8.017], [9.446, 10.3, 8.255], [3.8, 9.202, 12.627], [4.066, 5.213, 5.839], [2.048, 1.401, 10.575], [5.896, 3.523, 7.871], [5.955, 1.586, 5.946], [10.474, 4.151, 5.728], [6.244, 3.152, 6.325], [1.408, 8.662, 8.078], [2.59, 8.597, 5.838], [10.284, 9.016, 6.116], [8.441, 7.936, 7.615], [6.675, 4.21, 11.808], [0.102, 10.123, 10.276], [6.064, 0.06, 6.559], [7.864, 3.404, 6.139], [1.165, 8.214, 6.545], [2.559, 4.74, 5.391], [1.379, 4.453, 7.894], [7.688, 0.59, 9.813], [1.874, 0.489, 11.937], [1.242, 4.994, 6.343], [0.971, 6.608, 6.374], [2.514, 6.376, 9.536], [7.704, 2.368, 13.899], [9.028, 10.158, 9.796], [5.512, 9.725, 10.547], [6.976, 4.18, 10.199], [9.262, 3.897, 6.803], [3.867, 6.323, 8.632], [2.34, 0.416, 9.287], [5.434, 0.229, 8.059], [4.122, 8.143, 6.244], [2.317, 8.783, 10.594], [6.134, 4.733, 8.932], [9.126, 5.378, 7.445], [7.634, 10.082, 6.402], [3.843, 5.244, 7.438], [0.412, 2.317, 19.309], [5.608, 7.698, 22.792], [5.607, 10.421, 22.599], [9.058, 7.002, 16.033], [9.107, 7.697, 22.791], [7.359, 5.212, 24.554], [0.45, 7.585, 19.282], [7.371, 3.805, 20.696], [9.11, 10.421, 22.599], [0.357, 2.771, 24.603], [9.108, 3.919, 24.18], [9.086, 4.996, 20.424], [7.369, 2.304, 19.344], [3.857, 5.212, 24.554], [9.106, 2.447, 22.791], [2.167, 10.147, 20.489], [3.857, 8.02, 24.606], [7.357, 2.77, 24.609], [9.188, 10.182, 20.489], [0.472, 9.044, 20.779], [8.038, 5.926, 14.704], [9.109, 9.168, 24.182], [0.358, 8.02, 24.605], [0.358, 10.462, 24.556], [7.972, 8.553, 16.987], [2.113, 4.871, 20.488], [9.229, 6.378, 18.973], [9.596, 5.011, 16.584], [5.674, 0.946, 18.934], [9.353, 8.845, 18.985], [7.286, 6.326, 20.75], [0.356, 5.212, 24.554], [2.108, 3.918, 24.18], [7.621, 7.746, 18.89], [3.875, 3.822, 20.801], [3.894, 1.036, 20.92], [7.357, 10.461, 24.556], [5.02, 5.997, 18.767], [3.664, 7.167, 17.034], [9.109, 5.172, 22.596], [3.916, 8.987, 20.716], [2.108, 10.42, 22.599], [5.608, 5.172, 22.598], [5.608, 2.447, 22.793], [7.324, 1.041, 20.988], [5.608, 3.918, 24.181], [7.357, 6.583, 23.08], [2.256, 8.693, 18.944], [0.398, 1.065, 20.983], [0.36, 6.327, 20.955], [2.108, 2.446, 22.791], [7.764, 3.213, 12.501], [3.858, 2.771, 24.606], [3.857, 1.332, 23.082], [5.579, 4.905, 20.409], [7.358, 8.02, 24.608], [2.107, 5.172, 22.597], [2.108, 9.168, 24.181], [8.433, 8.43, 14.602], [7.412, 9.079, 20.511], [0.357, 6.582, 23.079], [5.608, 9.168, 24.182], [0.356, 1.332, 23.081], [2.107, 7.698, 22.789], [3.858, 10.462, 24.557], [0.325, 6.726, 14.702], [9.141, 0.597, 16.301], [5.689, 2.32, 16.423], [3.865, 6.4, 20.929], [7.357, 1.332, 23.082], [3.857, 6.583, 23.08], [5.655, 10.107, 20.419], [1.973, 6.555, 16.249], [2.129, 6.243, 19.008], [7.21, 7.116, 13.549], [5.541, 8.484, 18.91], [5.14, 4.43, 16.234], [0.324, 3.815, 20.726], [3.763, 2.159, 17.123], [6.258, 0.39, 16.131], [2.715, 6.857, 14.493], [9.123, 1.11, 19.11], [2.081, 0.977, 19.024], [5.562, 3.391, 18.958], [7.175, 6.272, 17.341], [2.152, 2.715, 15.856], [0.461, 7.406, 17.112], [3.818, 2.271, 19.221], [6.565, 5.713, 12.396], [2.145, 3.463, 19.031], [7.89, 10.144, 15.551], [3.837, 7.547, 19.287], [8.835, 7.104, 12.376], [9.252, 3.269, 16.674], [9.158, 3.57, 18.867], [0.441, 2.515, 17.154], [2.026, 4.781, 16.379], [7.456, 2.708, 17.256], [5.439, 6.155, 16.613]]}, "structure_after_r2SCAN": {"cell_angstrom": [10.5, 10.5, 30.0], "elements": "O Si Si O O O Si O O O O Si O Si Si O Si Si O O O Si Si O O O O O O O O O Si O O O Si Si O O O Si O O O O Si O Si O Si O O O O Si O O Si Si O O Si Si O O Si O Si O O O Hf O O Hf O O Hf O O O Hf Hf Hf O O Hf O O Hf O O Hf O O O Hf O O O O O O Hf Hf O O O O O O O O O O O Hf Hf O O O O O O Hf Hf O O Hf O O Hf Hf Hf O O O O Hf O Hf Hf Hf Nb O Nb O O O O O O O O O O Sn O Sn O O Nb Nb O Nb O O O O Nb", "tags": "110111100111101011111011101101111001010000000011000001100111110010010000122122112221122122111222111111122111211212221221112122122211222221111221111111111111111111111111111", "positions_angstrom": [[1.014, 2.372, 9.954], [1.527, 9.566, 9.429], [0.545, 3.571, 8.992], [9.361, 3.048, 14.652], [0.43, 4.773, 10.128], [8.303, 0.91, 13.596], [4.868, 2.135, 11.522], [4.433, 6.752, 5.405], [5.133, 9.379, 5.901], [8.53, 8.868, 10.454], [4.877, 5.519, 9.63], [1.29, 6.097, 10.528], [6.709, 2.729, 14.592], [8.955, 9.348, 7.041], [5.435, 9.77, 12.19], [5.259, 4.156, 5.461], [1.638, 6.992, 13.434], [9.246, 7.488, 10.865], [1.491, 8.562, 13.036], [5.526, 1.833, 10.083], [5.95, 6.99, 14.936], [8.358, 6.497, 8.295], [2.462, 9.407, 12.048], [5.406, 3.52, 12.129], [3.321, 2.394, 11.13], [4.256, 7.725, 7.842], [8.626, 6.399, 9.866], [1.71, 6.045, 12.12], [6.817, 6.023, 8.219], [5.273, 0.893, 12.514], [0.304, 7.394, 10.457], [6.552, 8.893, 12.963], [6.119, 0.435, 9.566], [9.848, 2.943, 8.017], [9.446, 10.3, 8.255], [3.967, 9.192, 12.584], [4.066, 5.213, 5.839], [2.164, 1.42, 10.573], [5.896, 3.523, 7.871], [5.955, 1.586, 5.946], [10.474, 4.151, 5.728], [6.244, 3.152, 6.325], [1.408, 8.662, 8.078], [2.59, 8.597, 5.838], [10.284, 9.016, 6.116], [8.441, 7.936, 7.615], [6.802, 4.253, 11.759], [0.174, 10.171, 10.245], [6.064, 0.06, 6.559], [7.864, 3.404, 6.139], [1.165, 8.214, 6.545], [2.559, 4.74, 5.391], [1.379, 4.453, 7.894], [7.745, 0.653, 9.813], [1.991, 0.464, 11.918], [1.242, 4.994, 6.343], [0.971, 6.608, 6.374], [2.505, 6.363, 9.5], [8.08, 2.535, 13.763], [9.086, 10.213, 9.796], [5.637, 9.734, 10.558], [7.033, 4.199, 10.162], [9.262, 3.897, 6.803], [3.867, 6.323, 8.632], [2.438, 0.432, 9.285], [5.434, 0.229, 8.059], [4.122, 8.143, 6.244], [2.401, 8.783, 10.555], [6.134, 4.733, 8.932], [9.126, 5.378, 7.445], [7.634, 10.082, 6.402], [3.843, 5.244, 7.438], [0.886, 2.295, 19.21], [6.084, 7.685, 22.71], [6.083, 10.408, 22.517], [9.498, 6.826, 16.011], [9.584, 7.684, 22.709], [7.836, 5.198, 24.472], [0.957, 7.462, 19.152], [7.839, 3.803, 20.633], [9.586, 10.408, 22.518], [0.833, 2.758, 24.522], [9.584, 3.906, 24.099], [9.601, 4.913, 20.373], [7.856, 2.302, 19.268], [4.333, 5.199, 24.472], [9.582, 2.434, 22.709], [2.584, 10.114, 20.398], [4.333, 8.007, 24.524], [7.833, 2.757, 24.527], [9.623, 10.218, 20.401], [0.799, 9.006, 20.509], [8.336, 5.942, 14.615], [9.585, 9.155, 24.1], [0.834, 8.007, 24.523], [0.835, 10.449, 24.474], [8.981, 8.645, 17.444], [2.581, 4.828, 20.437], [9.665, 6.348, 18.946], [9.909, 4.882, 16.526], [6.184, 0.92, 18.812], [9.829, 8.85, 18.616], [7.736, 6.328, 20.7], [0.833, 5.199, 24.472], [2.584, 3.905, 24.098], [7.932, 7.542, 19.017], [4.341, 3.782, 20.725], [4.376, 1.002, 20.801], [7.834, 10.448, 24.474], [5.656, 6.053, 18.747], [4.09, 7.084, 17.012], [9.586, 5.158, 22.514], [4.364, 8.972, 20.652], [2.585, 10.407, 22.517], [6.084, 5.159, 22.516], [6.084, 2.434, 22.711], [7.808, 1.027, 20.89], [6.084, 3.905, 24.099], [7.833, 6.57, 22.998], [2.721, 8.654, 18.87], [0.851, 1.023, 20.881], [0.859, 6.276, 20.856], [2.584, 2.433, 22.709], [8.025, 3.379, 12.392], [4.334, 2.758, 24.525], [4.334, 1.318, 23.0], [6.04, 4.845, 20.374], [7.834, 8.007, 24.526], [2.583, 5.158, 22.516], [2.584, 9.154, 24.1], [8.597, 8.432, 14.951], [7.916, 9.073, 20.392], [0.833, 6.569, 22.998], [6.085, 9.155, 24.1], [0.832, 1.319, 22.999], [2.584, 7.685, 22.707], [4.334, 10.449, 24.475], [0.607, 6.633, 14.642], [9.54, 0.733, 16.057], [6.123, 2.305, 16.402], [4.343, 6.368, 20.848], [7.833, 1.319, 23.0], [4.333, 6.57, 22.998], [6.116, 10.12, 20.326], [2.438, 6.473, 16.134], [2.633, 6.202, 18.955], [7.384, 7.091, 13.523], [5.986, 8.516, 18.857], [5.631, 4.416, 16.287], [0.812, 3.759, 20.671], [4.202, 2.124, 17.044], [6.703, 0.364, 15.979], [3.003, 6.806, 14.356], [9.584, 1.062, 18.97], [2.546, 0.936, 18.945], [6.031, 3.363, 18.884], [7.628, 6.537, 17.164], [2.613, 2.609, 15.73], [0.935, 7.254, 17.049], [4.272, 2.252, 19.135], [6.694, 5.765, 12.356], [2.608, 3.443, 18.951], [8.285, 10.335, 15.183], [4.298, 7.537, 19.26], [8.971, 7.257, 12.411], [9.69, 3.091, 16.509], [9.635, 3.516, 18.831], [0.909, 2.458, 17.041], [2.482, 4.699, 16.234], [7.928, 2.651, 17.178], [5.849, 6.158, 16.581]]}, "run_times": ["melt and quench of 2 cells with the learned potential PET-MAD, 64 runs (171 atoms): 3,361 to 6,929 s each on 4 vCPUs (AMD EPYC, Intel Xeon).", "r²SCAN relaxation, 128 runs (171 atoms): 155 to 892 s each on 16 vCPUs (AMD EPYC, Intel Xeon).", "HSE06 single point, 4 runs (171 atoms): 633 to 824 s each on 16 vCPUs (AMD EPYC, Intel Xeon)."]}